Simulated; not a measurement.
{"formula": "Ba2SnSbS5", "space_group": "Cmc2_1", "property": "lattice thermal conductivity", "of": {"temperature_K": 300}, "method": {"name": "harmonic phonons by finite displacements in r²SCAN+rVV10", "program": "Our DFT code for the forces and phonopy 4.13 for the interpolation, with our own scripts for the force constants and sums", "known_error": "In our tests of r²SCAN, 11 of 136 crystals with a measured structure had an imaginary mode, and in 7 crystals whose lowest mode was at 20i to 73i cm⁻¹, VASP's lay within 9 cm⁻¹ of it."}, "notes": ["The electrons are smeared by 0.15 eV, which weakens any anomaly that comes from the Fermi surface.", "In a metal an imaginary mode can depend on the functional: in our test on a compound without moments, one of about 70i cm⁻¹ in r²SCAN was a real 75 in PBEsol.", "The k-points can move a metal's low modes far: in our tests a denser mesh raised one by half in one metal, and made a large imaginary one real in another.", "Wavevectors q are in the reciprocal axes of the conventional cell.", "The values leave out spin–orbit coupling."], "caution": "Some of these results are doubtful; see the notes after them.", "structure": {"cell": {"a": 4.486, "b": 17.929, "c": 12.176}, "sites": [["Ba", "4a", 0, 0.1144, 0], ["Ba", "4a", 0, 0.1277, 0.3821], ["Sn", "4a", 0, 0.4434, 0.237], ["Sb", "4a", 0, 0.2185, 0.6651], ["S", "4a", 0, 0.0365, 0.6538], ["S", "4a", 0, 0.2869, 0.0314], ["S", "4a", 0, 0.3143, 0.3223], ["S", "4a", 0, 0.3535, 0.6884], ["S", "4a", 0, 0.4967, 0.9174]], "relaxed_in": "r²SCAN+rVV10", "starting_structure": "a calculated one from the Alexandria database"}, "values": {"conductivity_W_per_m_K": null}, "ground_state": {"method": "r²SCAN+rVV10", "program": "our DFT code", "energy_above_hull_meV_per_atom": 58, "magnetic_order": "none"}, "notes_on_the_results": {"notes": ["No conductivity was calculated, since the Boltzmann equation needs every phonon to be real.", "The imaginary modes weren't calculated again with more k-points, although too few can make one where the bands are steep.", "There are imaginary modes at 6 of the 6 wavevectors that were calculated. The lowest calculated mode is 126i cm⁻¹ at q = (1/2, 1/2, 0). It has 87% of its kinetic energy on S, and moves the atoms mostly along a. S moves furthest. So the crystal, as calculated, would distort at 0 K, unless zero-point motion prevents it. Heat can make such a structure stable, which harmonic phonons can't show."]}, "run_times": {"this_property": ["Our DFT code, r²SCAN+rVV10 single point, 145 runs: from 11 s (18 atoms, 96 k-points) to 2.2 min (36 atoms, 48 k-points) on 16 vCPUs, summing to 2.2 h.", "phonopy, phonon spectrum and thermal properties from given force constants (18 atoms): 2 s on 4 vCPUs (Intel Xeon).", "phonopy, phonon density of states from given force constants (18 atoms): 2 s on 4 vCPUs (Intel Xeon).", "Together these used 36 vCPU-hours."]}}